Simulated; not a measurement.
{"formula": "Ag2HgGeTe3Se", "space_group": "Cm", "property": "a calculation that gave no result", "of": {"calculation": "a switching path"}, "method": {"name": "a switching path, for the crystal as relaxed in r²SCAN+rVV10", "program": "The DFT code for the ground state"}, "notes": ["The remaining notes are on the crystal's structure and ground state.", "The ground state's two gaps alone don't show whether spin–orbit coupling has inverted the bands.", "r²SCAN+rVV10 puts Cu's and Ag's filled d levels too high, so such a compound's gap is typically 0.6 to 1.1 eV too narrow, and can close.", "With spin–orbit coupling a gap in r²SCAN+rVV10 is usually too narrow, unless the bands are inverted, so it needn't be nearer the real one than the gap without."], "caution": "The crystal's structure or ground state is in some doubt; see the notes after the results.", "structure": {"cell": {"a": 8.814, "b": 8.83, "c": 7.515, "beta": 125.11}, "sites": [["Ag", "4b", 0, 0.2282, 0], ["Hg", "2a", 0.5667, 0, 0.4969], ["Ge", "2a", 0.0344, 0, 0.4705], ["Te", "2a", 0.6693, 0, 0.2061], ["Te", "4b", 0.1261, 0.2315, 0.7309], ["Se", "2a", 0.1574, 0, 0.2616]], "relaxed_in": "r²SCAN+rVV10", "starting_structure": "a calculated one from the Open Quantum Materials Database"}, "ground_state": {"method": "r²SCAN+rVV10", "program": "dft", "energy_above_hull_meV_per_atom": 27, "magnetic_order": "none"}, "notes_on_the_results": {"notes": ["The polarisation would be the change from a reference, a non-polar structure halfway to the reversed crystal, and each one that DFT was given couldn't be relaxed, or changed too far as it relaxed. The search found only far references, which take a large shear, or a shift of over 1.2 Å for some atom or 0.56 Å as a root mean square. A real crystal may well not switch by so long a route.", "The remaining notes are on the crystal's structure and ground state.", "The crystal's relaxation moved far from the starting structure."]}, "run_times": {"this_calculation": ["The learned potential PET-OMat, screening of polarisation-switching paths (8 atoms, 2 paths): 13 s on 4 vCPUs (AMD EPYC).", "r²SCAN+rVV10 relaxation, 5 runs (8 atoms): from 16 s (200 k-points, 6 steps) to 49 s (96 k-points, 21 steps) on 16 vCPUs (AMD EPYC), summing to 2.2 min.", "r²SCAN+rVV10 single point (8 atoms, 432 k-points): 26 s on 4 vCPUs (AMD EPYC).", "r²SCAN+rVV10 single point (8 atoms, 448 k-points): 19 s on 16 vCPUs (AMD EPYC).", "Together these used 44 vCPU-minutes."]}}